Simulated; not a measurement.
{"formula": "Sc2Se3", "space_group": "P2_1/m", "property": "Bader charges", "method": {"name": "r²SCAN+rVV10, with Bader's analysis of the density", "program": "our DFT code", "known_error": "In our tests on over 100 crystals, our DFT code's and VASP's mean charges of an element differed by 0.01 e in the median, and by about 0.3 e at most, in perchlorates, where our DFT code's match a calculation with all the electrons."}, "notes": ["Sites are numbered by element in the order of the structure's list, and are given only where an element's atoms differ by 0.05 e or more.", "A Bader charge is not an oxidation state: in a salt it's usually smaller, and in an alloy it also counts how the atoms share the space.", "Our own script averages the atoms' charges, and gives any maximum of the density on a bond between two like atoms of a non-metal or metalloid to those atoms.", "The remaining notes are on the crystal's structure and ground state.", "The gap in r²SCAN+rVV10 is typically 20 to 30% too narrow, by our tests."], "caution": "The crystal's structure or ground state is in some doubt; see the notes after the results.", "values": {"mean_charges_e": {"Sc": 1.79, "Se": -1.19}, "charges_of_unlike_sites_e": {"Se1": -1.19, "Se2": -1.1, "Se3": -1.28}, "mean_basin_volumes_Å3": {"Sc": 10.8, "Se": 33.3}}, "structure": {"cell": {"a": 6.682, "b": 3.848, "c": 9.649, "beta": 101.9}, "sites": [["Sc", "2e", 0.1386, 0.25, 0.1449], ["Sc", "2e", 0.2685, 0.25, 0.519], ["Se", "2e", 0.5189, 0.25, 0.3305], ["Se", "2e", 0.7583, 0.25, 0.0065], ["Se", "2e", 0.9535, 0.25, 0.6562]], "relaxed_in": "r²SCAN+rVV10", "starting_structure": "a calculated one from the Alexandria database"}, "ground_state": {"method": "r²SCAN+rVV10", "program": "our DFT code", "energy_above_hull_meV_per_atom": 40, "magnetic_order": "none"}, "notes_on_the_results": {"notes": ["The remaining notes are on the crystal's structure and ground state.", "The crystal lies 40 meV per atom above another structure of this formula, one from the Materials Project in space group Fddd."]}, "run_times": {"this_property": ["Our DFT code, r²SCAN+rVV10 single point with Bader charges (10 atoms, 150 k-points): 26 s on 4 vCPUs (AMD EPYC)."]}}